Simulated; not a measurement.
{"formula": "CaMnO3", "space_group": "Pnma", "property": "electronic permittivity and Born charges", "method": {"name": "HSE06 perturbation theory, with the ions held, on the structure from r²SCAN+U (U = 1.7 eV on Mn), in its magnetic order", "program": "dft", "known_error": "In our tests of HSE06 on 15 magnetic insulators, beside four in which it gave no value or didn't finish, the electronic permittivity was typically 6% from the measured one, and no crystal's mean error was much over 10%, except in two compounds of Eu, whose values were 20 and 51% too high."}, "notes": ["The indices and the reflectance, at normal incidence, hold well below the gap and above the vibrations, and the polarisability is by Clausius and Mossotti's relation. A single permittivity is a mean over directions, and the single index and the reflectance follow from the mean electronic permittivity. The principal indices are listed lowest first, and the birefringence is their spread.", "Tensors have x along a and y in the plane of a and b, and a Born tensor is that of the atom at its site's listed position, with a row for each direction of the field. An element's sites are numbered in the structure's order.", "The structure's stability wasn't tested in HSE06.", "The remaining notes are on the crystal's structure and ground state.", "In our tests on oxides, the gap in r²SCAN with a U missed measured ones by 0.5 eV on average, and was about as often too wide as too narrow.", "r²SCAN+U can choose the wrong magnetic order, or give one to a crystal that really has none."], "values": {"electronic_permittivity": 6.94, "refractive_index": 2.63, "principal_refractive_indices": [2.623, 2.63, 2.649], "birefringence": 0.026, "reflectance_below_the_gap": 0.202, "electronic_polarisability_Å3_per_formula_unit": 8.17, "electronic_permittivity_tensor": [[7.02, 0, 0], [0, 6.88, 0], [0, 0, 6.92]], "born_charges_e": [{"site": "Ca", "mean": 2.44, "tensor": [[2.43, 0, 0.25], [0, 2.43, 0], [0.17, 0, 2.46]]}, {"site": "Mn", "mean": 6.46, "tensor": [[6.51, -0.03, -0.71], [-0.19, 6.45, -0.93], [0.76, 1.01, 6.4]]}, {"site": "O1", "mean": -2.97, "tensor": [[-1.55, 0, -0.14], [0, -5.67, 0], [0.08, 0, -1.69]]}, {"site": "O2", "mean": -2.96, "tensor": [[-3.7, 0.07, 2.04], [0.05, -1.61, -0.01], [1.99, -0.04, -3.59]]}]}, "structure": {"cell": {"a": 5.281, "b": 7.433, "c": 5.248}, "sites": [["Ca", "4c", 0.0381, 0.25, 0.4929], ["Mn", "4a", 0, 0, 0], ["O", "4c", 0.4879, 0.25, 0.5697], ["O", "8d", 0.2121, 0.5361, 0.7112]], "relaxed_in": "r²SCAN+U (U = 1.7 eV on Mn)", "starting_structure": "a calculated one from the Materials Project"}, "ground_state": {"method": "r²SCAN+U", "program": "dft", "energy_above_hull_meV_per_atom": 12, "magnetic_order": "antiferromagnetic"}, "run_times": {"this_property": ["HSE06 single point (20 atoms, 24 k-points, spin-polarised): 36 s on 16 vCPUs (AMD EPYC).", "HSE06 DFPT permittivity and Born charges with their ground state (20 atoms, 24 k-points, 384-point k-mesh for the field's response in a reduced basis, 18-point k-mesh for the exact exchange in that response, spin-polarised): 54 min on 32 vCPUs (AMD EPYC).", "Together these used 29 vCPU-hours."]}}